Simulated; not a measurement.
{"title": "Infrared bands before and after a step. Later ligand exchange, on amorphous InGaZnO₄ with 6.9 OH per nm²: first ZnEt₂ binds at O–H and loses Et as C₂H₆; and in this step the grafted group loses Et as C₂H₆ to another O–H", "sort": "later ligand exchange", "process": "Steps of this sort occur in a precursor's half-cycle of atomic layer deposition. These molecules and this surface are one of many combinations that were calculated for comparison, and need not be a working process.", "equation": "O–H* + O–ZnEt* → (O)₂Zn* + C₂H₆", "notation": "A star marks what is bound to the surface. The atoms before a grafted atom count the surface's hydrogens that its ligands have taken, and it may be bonded to more. Et is ethyl.", "surface": "amorphous InGaZnO₄ with 6.9 OH per nm², carrying the product of O–H* + ZnEt₂ → O–ZnEt* + C₂H₆. Its Zn atom is bonded to two O of the face's own", "molecules": ["ZnEt₂, diethylzinc (DEZ)", "C₂H₆, ethane"], "series": [{"series": "on several surfaces: first ZnEt₂ binds at X–H and loses Et as C₂H₆; and in this step the grafted group loses Et as C₂H₆ to another X–H", "what_changes": "the surface", "here": "amorphous InGaZnO₄ with 6.9 OH per nm²"}, {"series": "on amorphous InGaZnO₄ with 6.9 OH per nm²: ZnEt₂ loses one Et after another, the first as it arrives from the gas", "what_changes": "the number of ligands already lost", "here": 1}], "method": {"structures": "The slab was cut from a glass that the learned potential PET-MAD-S 1.6 quenched from the melt, and that r²SCAN+rVV10 relaxed to zero stress. Its lower part is held, and carries three split water molecules. That potential placed the water, and annealed the slab, and r²SCAN+rVV10 then chose among several forms. This is one patch of 1.2 nm² of one glass, whose sites differ from each other and from other patches'. A learned potential (or in a few steps a rule) proposed the step's product, and r²SCAN+rVV10 in our DFT code relaxed it and the surface before the step. Lower forms may exist. The periodic cell is 10.83 by 10.76 Å at 88°, with about 10 Å of vacuum along z. For this record each method relaxed all but the 49 held atoms again, in that same cell, by our quasi-Newton optimiser on VASP's forces, to 0.015 eV/Å unless a doubt says otherwise.", "dft": "Plane-wave PAW DFT in VASP 6.6.1, with a cutoff of 520 eV, the Γ point alone, Gaussian smearing of 0.01 eV, a dipole correction, and no spin unless a note says so. A value is r²SCAN+rVV10's unless it names another method.", "vibrations": "Each method's force constants are from central differences of its forces, at ±0.03 Å, or ±0.015 Å for an H on C, N, O, F or another H. Only the atoms whose positions are listed move: the added and the reacting groups, some other groups whose bond to H the step stretches, shortens or turns, and some of the atoms that hold them. The others are held in place, and atoms that a translation of the slab relates share their constants.", "bands": "A band gathers nearby modes with one assignment, and gives their summed intensity and their mean wavenumber, weighted by the intensities of r²SCAN+rVV10's modes. Another method's modes, and those with every moving H replaced by D, are matched by overlap, and left out where that is poor. Modes under 300 cm⁻¹ aren't given, nor the slab's own, nor most that are dark because like groups move out of phase. A band's coupling is the kinetic energy that the held neighbours would have as free masses, as a share of its own. It's stated from 4%, where the band is less sure, and the band is left out from 8%, or from 30% for a ligand's own motion. Some that are given still lie among the slab's own phonons, and would mix with them.", "assignments": "Our code makes the assignments, by each bond's share of the potential energy and the bends' kinetic energies. Shares are rough for bends, and for bonds in a ring or a bridge, so a name with a share under half is unsure too. “On” lists a group's bonded neighbours, and a dash says nothing of a bond's order. Symmetric and antisymmetric compare a bridge's bonds to like atoms, and otherwise the like bonds of the atom that is named first. A skeletal bend changes the directions of the named atom's bonds to heavy atoms. Its share is scaled down above 1100 cm⁻¹, where such motion is mostly recoil. A group is called hydrogen-bonded if its H points towards a C, N, O or F within 2.2 Å, and weakly so within 2.6 Å. Those limits are 2.3 and 2.9 Å for a heavier chalcogen or halogen, and 1.8 and 2.05 Å for a hydride. A force constant is the Cartesian one between the bond's two atoms, along the bond, and not a valence one.", "intensities": "An intensity is the usual double-harmonic one, per mole of cells, for only the named directions of the field. The normal one is from the slope of the whole cell's dipole, so it includes the slab's screening, and is that for a field in the vacuum. That slope is found from the forces in fields of ±0.1 V/Å in PBEsol, and otherwise from the displacements. The in-plane one sums both directions, from PBEsol's Born charges by perturbation theory, with no dipole correction. These are rough on so few k-points, and what their sum misses zero by is taken off the slab's own heavy atoms. ", "anharmonicity": "“With anharmonicity” is an estimate for stretches of H, which takes each bond as a Morse oscillator whose exponent is from DFT's forces at ±0.06 Å, with one exponent for all of a carbon's H. It's rough for hydrogen-bonded groups."}, "known_errors": ["Against 27 measured bands of groups on oxides and nitrides, mostly as powders or films, r²SCAN+rVV10's wavenumbers (with anharmonicity for stretches of H, and otherwise harmonic) are a median 1.5% off, or 27 cm⁻¹, with 11 too high. 25 are within 6%, and the worst is 9% off. Of 24 differences of 20 cm⁻¹ or more between like bands, 19 have the right sign, and their median error is 60%. 2 more measured bands couldn't be matched with a calculated one. 1 hadn't finished, and couldn't turn the verdict. That missed our marks, which were a median of 2.5%, nine in ten within 6%, four signs in five, and differences to 50%.", "Intensities weren't checked on surfaces. In 21 measured bands of 8 small gases, r²SCAN+rVV10's are a median 18% off, and lie between 0.7 and 1.6 times the measured ones, which are themselves unsure by 10 to 20%.", "On 10 structures, letting one more shell of atoms move moved the bands above 1200 cm⁻¹ by a median of under 0.1% (at most 0.9%), and moved or split the lower ones by a median 0.7% (at most 7.4%). The former's intensities of over 10 km/mol changed by a median of under 1% (at most 87%).", "On 10 structures, a cutoff of 800 eV with finer grids (or on a metal a finer k-mesh and semicore shells) moved the bands above 1200 cm⁻¹ by a median 0.4% (at most 0.9%), and moved or split the lower ones by a median 0.2% (at most 2.1%). The former's intensities of over 10 km/mol changed by a median 3% (at most 25%).", "Wavenumbers are unscaled, and are for this one structure at rest, with its periodic images moving in phase. Overtones, Fermi resonances, line widths, temperature, other conformers and sites, and coupling to groups that are held are all left out."], "before_the_step": {"moving_atoms": "Ga₃InZn₂C₂H₈O₅", "modes_given": "30 of 63", "bands": [{"assignment": "O–H stretch of OH on Ga", "at": "O96", "modes": 1, "harmonic_per_cm": {"r²SCAN+rVV10": 3812, "rev-vdW-DF2": 3671, "PBEsol": 3716}, "with_anharmonicity_per_cm": 3626, "harmonic_with_D_per_cm": 2775, "bond_Å": {"r²SCAN+rVV10": 0.962, "rev-vdW-DF2": 0.973, "PBEsol": 0.972}, "force_constant_eV_per_Å2": 50.2}, {"assignment": "O–H stretch of OH on two Zn", "at": "O61", "modes": 1, "harmonic_per_cm": {"r²SCAN+rVV10": 3759, "rev-vdW-DF2": 3517, "PBEsol": 3646}, "with_anharmonicity_per_cm": 3569, "harmonic_with_D_per_cm": 2736, "bond_Å": {"r²SCAN+rVV10": 0.965, "rev-vdW-DF2": 0.982, "PBEsol": 0.976}, "force_constant_eV_per_Å2": 48.7}, {"assignment": "O–H stretch of weakly hydrogen-bonded OH on Ga", "at": "O66", "modes": 1, "harmonic_per_cm": {"r²SCAN+rVV10": 3691, "rev-vdW-DF2": 3663, "PBEsol": 3466}, "with_anharmonicity_per_cm": 3495, "harmonic_with_D_per_cm": 2687, "normal_intensity_km_per_mol": {"r²SCAN+rVV10": 0.6, "rev-vdW-DF2": 4.7, "PBEsol": 0.1}, "bond_Å": {"r²SCAN+rVV10": 0.969, "rev-vdW-DF2": 0.974, "PBEsol": 0.986}, "force_constant_eV_per_Å2": 47.2, "hydrogen_bond": "2.29 Å from H to O"}, {"assignment": "antisymmetric C–H stretch of CH₃ on C", "at": "C106", "share_percent": 65, "mixed_with": "antisymmetric C–H stretch of CH₂ on C and Zn (35%)", "modes": 3, "harmonic_per_cm": {"r²SCAN+rVV10": 3063, "rev-vdW-DF2": 2984, "PBEsol": 2998}, "range_per_cm": [3053, 3076], "by_field_per_cm": {"normal": 3053, "in_plane": 3075}, "with_anharmonicity_per_cm": 2930, "harmonic_with_D_per_cm": 2268, "normal_intensity_km_per_mol": {"r²SCAN+rVV10": 35, "rev-vdW-DF2": 27, "PBEsol": 20}, "in_plane_intensity_km_per_mol": {"PBEsol": 28}, "bond_Å": {"r²SCAN+rVV10": 1.095, "rev-vdW-DF2": 1.103, "PBEsol": 1.105}, "force_constant_eV_per_Å2": 29.1}, {"assignment": "symmetric C–H stretch of CH₂ on C and Zn", "at": "C107", "modes": 1, "harmonic_per_cm": {"r²SCAN+rVV10": 3018, "rev-vdW-DF2": 2943, "PBEsol": 2953}, "with_anharmonicity_per_cm": 2886, "harmonic_with_D_per_cm": 2193, "normal_intensity_km_per_mol": {"r²SCAN+rVV10": 11, "rev-vdW-DF2": 6.8, "PBEsol": 6.1}, "in_plane_intensity_km_per_mol": {"PBEsol": 6.1}, "bond_Å": {"r²SCAN+rVV10": 1.095, "rev-vdW-DF2": 1.103, "PBEsol": 1.105}, "force_constant_eV_per_Å2": 29.5}, {"assignment": "symmetric C–H stretch of CH₃ on C", "at": "C106", "modes": 1, "harmonic_per_cm": {"r²SCAN+rVV10": 2990, "rev-vdW-DF2": 2916, "PBEsol": 2923}, "with_anharmonicity_per_cm": 2857, "harmonic_with_D_per_cm": 2148, "normal_intensity_km_per_mol": {"r²SCAN+rVV10": 4.4, "rev-vdW-DF2": 7.3, "PBEsol": 7.3}, "in_plane_intensity_km_per_mol": {"PBEsol": 44}, "bond_Å": {"r²SCAN+rVV10": 1.096, "rev-vdW-DF2": 1.104, "PBEsol": 1.106}, "force_constant_eV_per_Å2": 29.0}, {"assignment": "antisymmetric deformation of CH₃ on C", "at": "C106", "modes": 2, "harmonic_per_cm": {"r²SCAN+rVV10": 1487, "rev-vdW-DF2": 1444, "PBEsol": 1424}, "range_per_cm": [1482, 1490], "harmonic_with_D_per_cm": 1071, "normal_intensity_km_per_mol": {"r²SCAN+rVV10": 1.7, "rev-vdW-DF2": 1.2, "PBEsol": 2.3}, "in_plane_intensity_km_per_mol": {"PBEsol": 8.0}}, {"assignment": "scissor of CH₂ on C and Zn", "at": "C107", "modes": 1, "harmonic_per_cm": {"r²SCAN+rVV10": 1445, "rev-vdW-DF2": 1405, "PBEsol": 1383}, "normal_intensity_km_per_mol": {"r²SCAN+rVV10": 0.9, "rev-vdW-DF2": 0.3, "PBEsol": 0.8}, "in_plane_intensity_km_per_mol": {"PBEsol": 0.1}}, {"assignment": "umbrella of CH₃ on C", "at": "C106", "modes": 1, "harmonic_per_cm": {"r²SCAN+rVV10": 1393, "rev-vdW-DF2": 1357, "PBEsol": 1337}, "normal_intensity_km_per_mol": {"r²SCAN+rVV10": 2.4, "rev-vdW-DF2": 2.6, "PBEsol": 2.0}, "in_plane_intensity_km_per_mol": {"PBEsol": 0.4}}, {"assignment": "rock of CH₃ on C", "at": "C106", "share_percent": 44, "mixed_with": "twist of CH₂ on C and Zn (39%)", "modes": 1, "harmonic_per_cm": {"r²SCAN+rVV10": 1255, "rev-vdW-DF2": 1214, "PBEsol": 1200}, "harmonic_with_D_per_cm": 979, "normal_intensity_km_per_mol": {"r²SCAN+rVV10": 0.0, "rev-vdW-DF2": 0.0, "PBEsol": 0.0}, "in_plane_intensity_km_per_mol": {"PBEsol": 2.8}}, {"assignment": "wag of CH₂ on C and Zn", "at": "C107", "share_percent": 50, "mixed_with": "rock of CH₃ on C (39%)", "modes": 1, "harmonic_per_cm": {"r²SCAN+rVV10": 1192, "rev-vdW-DF2": 1156, "PBEsol": 1142}, "harmonic_with_D_per_cm": 987, "normal_intensity_km_per_mol": {"r²SCAN+rVV10": 12, "rev-vdW-DF2": 23, "PBEsol": 20}, "in_plane_intensity_km_per_mol": {"PBEsol": 3.9}}, {"assignment": "C–C stretch of CH₃ on C", "at": "C106", "share_percent": 71, "modes": 1, "harmonic_per_cm": {"r²SCAN+rVV10": 1016, "rev-vdW-DF2": 997, "PBEsol": 1015}, "harmonic_with_D_per_cm": 887, "normal_intensity_km_per_mol": {"r²SCAN+rVV10": 0.0, "rev-vdW-DF2": 0.0, "PBEsol": 0.0}, "in_plane_intensity_km_per_mol": {"PBEsol": 5.7}, "bond_Å": {"r²SCAN+rVV10": 1.531, "rev-vdW-DF2": 1.533, "PBEsol": 1.527}, "force_constant_eV_per_Å2": 17.9}, {"assignment": "bend of OH on Ga", "at": "O66", "modes": 1, "harmonic_per_cm": {"r²SCAN+rVV10": 972, "rev-vdW-DF2": 861, "PBEsol": 1023}, "harmonic_with_D_per_cm": 725}, {"assignment": "rock of CH₃ on C", "at": "C106", "share_percent": 46, "mixed_with": "twist of CH₂ on C and Zn (23%)", "modes": 2, "harmonic_per_cm": {"r²SCAN+rVV10": 957, "rev-vdW-DF2": 931, "PBEsol": 922}, "range_per_cm": [944, 963], "harmonic_with_D_per_cm": 704, "normal_intensity_km_per_mol": {"r²SCAN+rVV10": 0.6, "rev-vdW-DF2": 0.9, "PBEsol": 1.2}, "in_plane_intensity_km_per_mol": {"PBEsol": 8.1}}, {"assignment": "bend of OH on Ga", "at": "O96", "modes": 1, "harmonic_per_cm": {"r²SCAN+rVV10": 825, "PBEsol": 817}}, {"assignment": "bend of OH on two Zn", "at": "O61", "modes": 1, "harmonic_per_cm": {"r²SCAN+rVV10": 777, "PBEsol": 763}, "harmonic_with_D_per_cm": 580, "normal_intensity_km_per_mol": {"r²SCAN+rVV10": 0.4, "PBEsol": 0.2}}, {"assignment": "Zn–O stretch of O on Ga, In and Zn", "at": "O82", "share_percent": 41, "mixed_with": "In–O stretch of O on Ga, In and Zn (26%); skeletal bend at Ga on five O (20%)", "modes": 1, "harmonic_per_cm": {"r²SCAN+rVV10": 700, "rev-vdW-DF2": 673, "PBEsol": 678}, "harmonic_with_D_per_cm": 697, "bond_Å": {"r²SCAN+rVV10": 1.874, "rev-vdW-DF2": 1.882, "PBEsol": 1.869}, "force_constant_eV_per_Å2": 11.4}, {"assignment": "Ga–O stretch of OH on Ga", "at": "O66", "modes": 1, "harmonic_per_cm": {"r²SCAN+rVV10": 685, "rev-vdW-DF2": 644, "PBEsol": 671}, "harmonic_with_D_per_cm": 669, "bond_Å": {"r²SCAN+rVV10": 1.788, "rev-vdW-DF2": 1.805, "PBEsol": 1.784}, "force_constant_eV_per_Å2": 20.0}, {"assignment": "bend of OH on two Zn", "at": "O61", "coupling_percent": 7, "modes": 1, "harmonic_per_cm": {"r²SCAN+rVV10": 667, "rev-vdW-DF2": 723, "PBEsol": 660}, "harmonic_with_D_per_cm": 490, "normal_intensity_km_per_mol": {"r²SCAN+rVV10": 0.0, "rev-vdW-DF2": 4.2, "PBEsol": 0.4}}, {"assignment": "rock of CH₂ on C and Zn", "at": "C107", "share_percent": 72, "mixed_with": "rock of CH₃ on C (18%)", "modes": 1, "harmonic_per_cm": {"r²SCAN+rVV10": 637, "rev-vdW-DF2": 621, "PBEsol": 614}, "harmonic_with_D_per_cm": 485, "normal_intensity_km_per_mol": {"r²SCAN+rVV10": 0.3, "rev-vdW-DF2": 0.1, "PBEsol": 1.2}}, {"assignment": "Ga–O stretch of OH on Ga", "at": "O96", "modes": 1, "harmonic_per_cm": {"r²SCAN+rVV10": 622, "rev-vdW-DF2": 587, "PBEsol": 605}, "bond_Å": {"r²SCAN+rVV10": 1.824, "rev-vdW-DF2": 1.839, "PBEsol": 1.829}, "force_constant_eV_per_Å2": 16.6}, {"assignment": "Zn–O stretch of O on two Ga and two Zn", "at": "O69", "share_percent": 26, "mixed_with": "Zn–C stretch of CH₂ on C and Zn (22%)", "modes": 1, "harmonic_per_cm": {"r²SCAN+rVV10": 582, "rev-vdW-DF2": 555, "PBEsol": 561}, "harmonic_with_D_per_cm": 575, "bond_Å": {"r²SCAN+rVV10": 1.918, "rev-vdW-DF2": 1.939, "PBEsol": 1.922}, "force_constant_eV_per_Å2": 8.3}, {"assignment": "Zn–C stretch of CH₂ on C and Zn", "at": "C107", "share_percent": 48, "mixed_with": "Ga–O stretch of O on Ga, In and Zn (24%)", "modes": 1, "harmonic_per_cm": {"r²SCAN+rVV10": 547, "rev-vdW-DF2": 522, "PBEsol": 531}, "bond_Å": {"r²SCAN+rVV10": 1.928, "rev-vdW-DF2": 1.94, "PBEsol": 1.922}, "force_constant_eV_per_Å2": 11.8}, {"assignment": "Ga–O stretch of O on Ga, In and Zn", "at": "O82", "share_percent": 31, "mixed_with": "Zn–O stretch of O on two Ga and two Zn (25%)", "coupling_percent": 5, "modes": 1, "harmonic_per_cm": {"r²SCAN+rVV10": 523, "rev-vdW-DF2": 492, "PBEsol": 500}, "harmonic_with_D_per_cm": 530, "bond_Å": {"r²SCAN+rVV10": 1.901, "rev-vdW-DF2": 1.914, "PBEsol": 1.902}, "force_constant_eV_per_Å2": 9.9}, {"assignment": "Ga–O stretch of O on two Ga and two Zn", "at": "O69", "share_percent": 64, "coupling_percent": 8, "modes": 1, "harmonic_per_cm": {"r²SCAN+rVV10": 513, "rev-vdW-DF2": 491, "PBEsol": 485}, "bond_Å": {"r²SCAN+rVV10": 1.942, "rev-vdW-DF2": 1.949, "PBEsol": 1.949}, "force_constant_eV_per_Å2": 7.2}, {"assignment": "torsion of OH on Ga", "at": "O66", "share_percent": 53, "mixed_with": "Ga–O stretch of O on two Ga and two Zn (17%)", "modes": 1, "harmonic_per_cm": {"r²SCAN+rVV10": 496, "rev-vdW-DF2": 277}, "harmonic_with_D_per_cm": 363}], "strongest_left_out_for_their_coupling": ["Ga–O stretch of O on two Ga and two Zn", "torsion of OH on Ga", "antisymmetric Zn–O stretch of OH on two Zn", "symmetric Zn–O stretch of OH on two Zn"], "agreement": "rev-vdW-DF2's wavenumbers lie a mean 5.1% below r²SCAN+rVV10's, and it agrees on the order of 52 of 54 pairs of bands 20 to 200 cm⁻¹ apart. PBEsol's wavenumbers lie a mean 2.8% below r²SCAN+rVV10's, and it agrees on the order of 62 of 63 pairs of bands 20 to 200 cm⁻¹ apart.", "positions_Å": "O61 2.91 8.69 14.50; In63 1.47 2.62 14.92; O66 -3.76 6.06 16.33; O69 -0.54 6.65 15.75; Zn73 -0.56 8.42 15.02; Ga81 -2.39 6.38 15.23; O82 0.86 4.35 15.90; Ga83 -3.80 9.19 14.34; Ga84 0.19 5.31 14.40; O96 -4.76 9.04 15.88; H97 -4.85 9.87 16.36; H98 3.39 8.76 15.33; H101 -4.24 6.89 16.47; Zn105 0.24 5.43 17.30; C106 -0.97 7.39 18.99; C107 -0.15 6.11 19.06; H108 -1.20 7.79 19.99; H109 -0.44 8.18 18.45; H110 -1.93 7.23 18.48; H111 -0.68 5.34 19.63; H112 0.79 6.28 19.60"}, "after_the_step": {"moving_atoms": "Ga₃InZnH₂O₅", "modes_given": "9 of 36", "bands": [{"assignment": "O–H stretch of OH on Ga", "at": "O96", "modes": 1, "harmonic_per_cm": {"r²SCAN+rVV10": 3805, "rev-vdW-DF2": 3674, "PBEsol": 3710}, "with_anharmonicity_per_cm": 3619, "harmonic_with_D_per_cm": 2770, "bond_Å": {"r²SCAN+rVV10": 0.962, "rev-vdW-DF2": 0.973, "PBEsol": 0.972}, "force_constant_eV_per_Å2": 50.1}, {"assignment": "O–H stretch of hydrogen-bonded OH on two Zn", "at": "O61", "modes": 1, "harmonic_per_cm": {"r²SCAN+rVV10": 3663, "rev-vdW-DF2": 3475, "PBEsol": 3425}, "with_anharmonicity_per_cm": 3466, "harmonic_with_D_per_cm": 2667, "bond_Å": {"r²SCAN+rVV10": 0.97, "rev-vdW-DF2": 0.984, "PBEsol": 0.988}, "force_constant_eV_per_Å2": 46.0, "hydrogen_bond": "2.16 Å from H to O"}, {"assignment": "bend of OH on two Zn", "at": "O61", "mixed_with": "bend of OH on Ga (18%)", "modes": 1, "harmonic_per_cm": {"r²SCAN+rVV10": 901, "rev-vdW-DF2": 922, "PBEsol": 947}, "harmonic_with_D_per_cm": 666}, {"assignment": "bend of OH on Ga", "at": "O96", "mixed_with": "bend of OH on two Zn (19%)", "modes": 1, "harmonic_per_cm": {"r²SCAN+rVV10": 825, "rev-vdW-DF2": 825, "PBEsol": 824}}, {"assignment": "O–Zn stretch of Zn on two O", "at": "Zn105", "share_percent": 53, "mixed_with": "In–O stretch of O on Ga, In and Zn (28%)", "modes": 1, "harmonic_per_cm": {"r²SCAN+rVV10": 729, "rev-vdW-DF2": 694, "PBEsol": 709}, "harmonic_with_D_per_cm": 729, "bond_Å": {"r²SCAN+rVV10": 1.818, "rev-vdW-DF2": 1.827, "PBEsol": 1.812}, "force_constant_eV_per_Å2": 16.2}, {"assignment": "bend of OH on two Zn", "at": "O61", "coupling_percent": 6, "modes": 1, "harmonic_per_cm": {"r²SCAN+rVV10": 714, "rev-vdW-DF2": 731, "PBEsol": 756}, "harmonic_with_D_per_cm": 519, "normal_intensity_km_per_mol": {"r²SCAN+rVV10": 1.7, "rev-vdW-DF2": 2.5, "PBEsol": 2.5}}, {"assignment": "Zn–O stretch of O on Ga and Zn", "at": "O66", "share_percent": 41, "mixed_with": "Ga–O stretch of O on Ga and Zn (39%)", "modes": 1, "harmonic_per_cm": {"r²SCAN+rVV10": 654, "rev-vdW-DF2": 622, "PBEsol": 636}, "harmonic_with_D_per_cm": 654, "bond_Å": {"r²SCAN+rVV10": 1.806, "rev-vdW-DF2": 1.815, "PBEsol": 1.797}, "force_constant_eV_per_Å2": 17.6}, {"assignment": "Ga–O stretch of O on Ga and Zn", "at": "O66", "share_percent": 40, "mixed_with": "motion of the slab's own bonds (21%); Zn–O stretch of O on Ga and Zn (19%)", "modes": 1, "harmonic_per_cm": {"r²SCAN+rVV10": 628, "rev-vdW-DF2": 597, "PBEsol": 605}, "harmonic_with_D_per_cm": 625, "bond_Å": {"r²SCAN+rVV10": 1.822, "rev-vdW-DF2": 1.837, "PBEsol": 1.826}, "force_constant_eV_per_Å2": 16.2}, {"assignment": "Ga–O stretch of OH on Ga", "at": "O96", "share_percent": 74, "modes": 1, "harmonic_per_cm": {"r²SCAN+rVV10": 613, "rev-vdW-DF2": 584, "PBEsol": 589}, "bond_Å": {"r²SCAN+rVV10": 1.823, "rev-vdW-DF2": 1.836, "PBEsol": 1.827}, "force_constant_eV_per_Å2": 16.5}], "strongest_left_out_for_their_coupling": ["In–O stretch of O on Ga, In and Zn", "antisymmetric Zn–O stretch of OH on two Zn", "Ga–O stretch of O on Ga, In and Zn", "symmetric Zn–O stretch of OH on two Zn"], "agreement": "rev-vdW-DF2's wavenumbers lie a mean 2.6% below r²SCAN+rVV10's, and it agrees on the order of 16 of 16 pairs of bands 20 to 200 cm⁻¹ apart. PBEsol's wavenumbers lie a mean 1.2% below r²SCAN+rVV10's, and it agrees on the order of 16 of 16 pairs of bands 20 to 200 cm⁻¹ apart.", "positions_Å": "O61 2.89 8.71 14.50; In63 12.24 2.58 14.90; O66 8.29 5.24 16.96; O69 10.44 6.71 15.68; Ga81 8.55 6.34 15.53; O82 11.52 4.21 15.97; Ga83 6.86 9.24 14.45; Ga84 11.08 5.38 14.41; O96 5.48 9.57 15.59; H97 5.41 10.50 15.83; H98 3.46 8.87 15.27; Zn105 9.98 4.62 16.84"}, "difference_spectrum": {"about": "r²SCAN+rVV10's harmonic spectrum of the moving groups alone, after the step less before, for a field along the normal, with Gaussian lines 20 cm⁻¹ wide at half height. These are its largest peaks above 1080 cm⁻¹ that come from the bands given, each as the km/mol of one line of the same height. A band that only shifts makes a loss beside a gain, though one of the two can be too low or too weak to be listed. Gases aren't included. Nor are any groups that were held, whose intensities can change by as much or more, as an adsorbate screens or turns them.", "peaks": [{"per_cm": 3813, "mostly": "O–H stretch of OH on Ga"}, {"per_cm": 3759, "mostly": "O–H stretch of OH on two Zn"}, {"per_cm": 3663, "mostly": "O–H stretch of hydrogen-bonded OH on two Zn"}, {"per_cm": 3053, "loss": 35, "mostly": "antisymmetric C–H stretch of CH₃ on C"}, {"per_cm": 3018, "mostly": "symmetric C–H stretch of CH₂ on C and Zn"}, {"per_cm": 2990, "loss": 4.4, "mostly": "symmetric C–H stretch of CH₃ on C"}, {"per_cm": 1485, "loss": 1.5, "mostly": "antisymmetric deformation of CH₃ on C"}, {"per_cm": 1393, "loss": 2.4, "mostly": "umbrella of CH₃ on C"}, {"per_cm": 1192, "loss": 12, "mostly": "wag of CH₂ on C and Zn"}], "held_groups": "By PBEsol's forces in fields of ±0.1 V/Å, and with each bond as a local mode, the held bonds' stretches' summed normal intensity goes from 28 to 44 km/mol for 4 O–H."}, "run_times": ["r²SCAN+rVV10 relaxation in VASP, after a rough warm-up in PBEsol, 2 runs (104 to 112 atoms): 2,192 to 2,840 s each on 32 vCPUs (Intel Xeon).", "r²SCAN+rVV10 force constants and dipole derivatives by finite differences in VASP, after a rough warm-up in PBEsol, 17 runs (104 to 112 atoms): 1,888 to 12,042 s each on 32 vCPUs (AMD EPYC, Intel Xeon).", "rev-vdW-DF2 relaxation in VASP, after a rough warm-up in PBEsol, 2 runs (104 to 112 atoms): 2,751 to 7,841 s each on 16 vCPUs (AMD EPYC).", "rev-vdW-DF2 force constants and dipole derivatives by finite differences in VASP, after a rough warm-up in PBEsol, 15 runs (104 to 112 atoms): 1,798 to 17,942 s each on 16 vCPUs (AMD EPYC, Intel Xeon).", "PBEsol relaxation in VASP, after a rough warm-up in PBEsol, 2 runs (104 to 112 atoms): 1,477 to 1,865 s each on 16 vCPUs (AMD EPYC, Intel Xeon).", "PBEsol force constants and dipole derivatives by finite differences in VASP, after a rough warm-up in PBEsol, 15 runs (104 to 112 atoms): 857 to 7,420 s each on 16 vCPUs (AMD EPYC, Intel Xeon).", "PBEsol Born charges by perturbation theory in VASP, after a rough warm-up in PBEsol, 2 runs (104 to 112 atoms): 8,362 to 10,016 s each on 16 vCPUs (AMD EPYC).", "PBEsol forces in two fields along the normal in VASP, after a rough warm-up in PBEsol, 2 runs (104 to 112 atoms): 647 to 1,064 s each on 16 vCPUs (AMD EPYC, Intel Xeon)."]}